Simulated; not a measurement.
{"series": "CH2N(CH2)CH2*, on the clean faces of conductors", "what_changes": "the face", "about": "These values are gathered from the members' own records, and the series may have further members that aren't given here. A pair of members is compared in the methods that have both. The methods disagree on it if two put it in opposite orders, each by more than any stated margin, and it's otherwise too close to tell if one is within that margin. Signs are counted likewise. A percentage is null where the mean size is within the margin. Agreement between methods doesn't show that they're right.", "quantities": [{"quantity": "the energy of 3 CH4(g) + NH3(g) → CH2N(CH2)CH2* + 4.5 H2(g), in eV", "methods_and_checks": ["Plane-wave PAW DFT. rev-vdW-DF2 made the structures and vibrations, from starts that learned potentials proposed, and r²SCAN+rVV10, optB88-vdW and RPBE are single points on those structures. optB88-vdW is close kin to rev-vdW-DF2, so their agreement shows little, and RPBE has no dispersion, so it binds large fragments too weakly. A star marks what is adsorbed. Each fragment is alone in its cell on a clean face, where a film that grows is crowded and rough. Energies are electronic, with no zero-point energy unless they say so. Against 9 binding energies of H, O and small molecules on Ru, Rh and Ir, derived from measurements, the mean absolute error was 0.33 eV (29% of the mean size) in rev-vdW-DF2, 0.49 (43%) in r²SCAN+rVV10, 0.33 (29%) in optB88-vdW and 0.29 (25%) in RPBE. In rev-vdW-DF2, all of them were too strong. RPBE's error is mostly that of NH₃ and two alkanes, which it binds too weakly or not at all. In rev-vdW-DF2, 7 differences between them of over 0.2 eV (0.61 on average) were 25% off, and 100% had the right sign. So rev-vdW-DF2 missed our pass mark (0.2 eV and 25%, with differences under 50% off and 85% right in sign). Trends between faces are barely tested. No measured case had a halogen, a precursor or a large ligand, or was on Mo or a compound."], "members": [{"member": "Pt(111)", "rev-vdW-DF2": 1.96, "r²SCAN+rVV10": 2.08, "optB88-vdW": 1.95, "RPBE": 3.74}, {"member": "η₂-CuAl(001)", "rev-vdW-DF2": 2.67, "r²SCAN+rVV10": 3.14, "optB88-vdW": 2.51, "RPBE": 4.03}], "agreement": {"margin": 0.05, "all methods but RPBE": {"on_each_member's_sign": {"agree": 2, "disagree": 0}, "on_each_pair's_order": {"agree": 1, "disagree": 0}}, "all methods": {"on_each_member's_sign": {"agree": 2, "disagree": 0}, "on_each_pair's_order": {"agree": 1, "disagree": 0}}, "r²SCAN+rVV10 against rev-vdW-DF2": {"on_each_member's_sign": {"agree": 2, "disagree": 0}, "on_each_pair's_order": {"agree": 1, "disagree": 0}, "mean_difference": 0.295, "mean_absolute_difference_as_percent_of_the_mean_size": 12.7, "mean_absolute_difference_in_changes_between_members_as_percent_of_their_mean_size": 49.3}, "optB88-vdW against rev-vdW-DF2": {"on_each_member's_sign": {"agree": 2, "disagree": 0}, "on_each_pair's_order": {"agree": 1, "disagree": 0}, "mean_difference": -0.085, "mean_absolute_difference_as_percent_of_the_mean_size": 3.7, "mean_absolute_difference_in_changes_between_members_as_percent_of_their_mean_size": 21.1}, "RPBE against rev-vdW-DF2": {"on_each_member's_sign": {"agree": 2, "disagree": 0}, "on_each_pair's_order": {"agree": 1, "disagree": 0}, "mean_difference": 1.57, "mean_absolute_difference_as_percent_of_the_mean_size": 67.8, "mean_absolute_difference_in_changes_between_members_as_percent_of_their_mean_size": 59.2}}}]}